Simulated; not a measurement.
{"formula": "BSb", "space_group": "F-43m", "property": "relaxed structure and ground state", "method": {"name": "AM05", "program": "VASP 6.6.1", "in_general": "The crystal is relaxed with density functional theory in VASP, a plane-wave PAW code, using AM05, a GGA functional, with spin. DFT starts from a learned potential's guess (PET-MAD or PET-OMat) where that lies near the starting structure, and from the starting structure too where the guess goes far. A few collinear magnetic orders are tried wherever a moment survives, and the relaxation keeps the starting symmetry unless such an order lowers it. All this is at 0 K, for perfectly ordered crystals, without zero-point energy, spin–orbit coupling, a Hubbard U or long-range dispersion forces. VASP gives the energies, forces and stresses, and our own optimiser moves the atoms and the cell, with the stress corrected for the finite cutoff."}, "values": {"volume_Å3_per_atom": 17.78, "density_g_per_cm3": 6.19, "formation_energy_eV_per_atom": 0.364, "band_gap_eV": 0.71, "least_direct_gap_eV": 2.76, "magnetic_order": "none"}, "structure": {"cell": {"a": 5.22}, "sites": [["B", "4a", 0, 0, 0], ["Sb", "4c", 0.25, 0.25, 0.25]], "relaxed_in": "AM05", "starting_structure": "a calculated one from the Materials Project", "before_relaxation": {"space_group": "F-43m", "cell": {"a": 5.282}, "sites": [["B", "4a", 0, 0, 0], ["Sb", "4c", 0.25, 0.25, 0.25]]}}, "notes_on_the_results": {"notes": ["Relaxed BSb: space group F-43m, 2 atoms in the primitive cell, 17.78 Å³ per atom, 6.19 g/cm³", "Neighbours: B has 4 Sb at 2.26 Å. Sb has 4 B at 2.26 Å [SbB₄ tetrahedron]. The shortest Sb–Sb distance is 3.69 Å.", "Formation energy: 0.364 eV per atom, from α-rhombohedral B (space group R-3m) and rhombohedral Sb (space group R-3m).", "Magnetism: no moments survive from a start with parallel spins.", "Band gap (AM05): 0.71 eV, indirect, from Γ to a point near k = (0.89, 0, 0). The least direct gap is 2.76 eV, at Γ. Here k is in the reciprocal axes of the conventional cell."]}, "run_times": {"this_calculation": ["The learned potential PET-MAD, first guess at the structure, which DFT may not use (2 atoms): 13 s on 4 vCPUs (AMD EPYC).", "VASP, AM05 single point, 2 runs (2 atoms): 10 s (8×8×8 k-mesh) and 11 s (5×5×5 k-mesh, spin-polarised, light settings) on 16 vCPUs (AMD EPYC).", "The learned potential PET-OMat, finite-difference Hessian to precondition DFT's relaxation (2 atoms): 10 s on 4 vCPUs (AMD EPYC).", "VASP, AM05 relaxation (2 atoms, 7×7×7 k-mesh, 3 steps): 19 s on 16 vCPUs (Intel Xeon).", "VASP, AM05 single point with band energies (2 atoms, 8×8×8 k-mesh, bands at 140 k-points): 22 s on 16 vCPUs (AMD EPYC).", "Together these used 18 vCPU-minutes."]}}